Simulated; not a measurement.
{"formula": "Hg2Mn2SF6", "space_group": "Fd-3m", "property": "altermagnetism and spin splitting", "method": {"name": "r²SCAN+U (U = 1.7 eV on Mn)", "program": "dft", "known_error": "Its classing of a given order agreed with a second analysis for all 137 antiferromagnets in our tests, and r²SCAN overstated the largest splitting by 40% in the one metal that we set against photoemission (Yang et al., arXiv:2405.12575)."}, "notes": ["These values belong to the calculated collinear order, which may well not be the real one, and another order would have others.", "The remaining notes are on the crystal's structure and ground state.", "In our tests on five chlorides and bromides, the gap in r²SCAN with a U was up to 1.5 eV too narrow. We have tested no fluoride, whose gap may be several eV too narrow.", "r²SCAN+U can choose the wrong magnetic order, or give one to a crystal that really has none."], "structure": {"origin_choice": 2, "cell": {"a": 11.013}, "sites": [["Hg", "16c", 0, 0, 0], ["Mn", "16d", 0.5, 0.5, 0.5], ["S", "8a", 0.125, 0.125, 0.125], ["F", "48f", 0.4233, 0.125, 0.125]], "relaxed_in": "r²SCAN+U (U = 1.7 eV on Mn)", "starting_structure": "a measured one from the Crystallography Open Database"}, "values": {"is_altermagnet": true, "largest_spin_moment_within_a_sphere_μB": 4.27, "wave_type": "d", "mean_splitting_in_the_top_1_eV_of_filled_states_eV": 0.076, "mean_splitting_in_the_bottom_1_eV_of_empty_states_eV": 0.002, "largest_splitting_in_those_filled_states_eV": 0.378, "is_clearly_below_other_sorts_of_order": false, "best_other_order_less_best_altermagnet_meV_per_magnetic_atom": 0.1}, "ground_state": {"method": "r²SCAN+U", "program": "dft", "energy_above_hull_meV_per_atom": 0, "magnetic_order": "antiferromagnetic"}, "notes_on_the_results": {"notes": ["In the calculated order, spins are opposed in 2/3 of the Mn–Mn pairs at 3.89 Å. The real crystal's pattern can be another.", "It is an altermagnet, of d-wave type. No translation or inversion takes one spin's atoms to the other's, but a fourfold screw rotation does. So the two spins' bands are split, with a sign that changes across two surfaces through Γ. Of the orders that were searched, the best that isn't an altermagnet lies within 1 meV per Mn of it, which is too close to rank. That compares the best order of each sort on the structure and k-points of the search's rougher runs, and so leaves out what each gains by relaxing. The two oppose about the same shares of the near pairs of spins, so a list of orders by those shares may show them as one. An order that alternates from cell to cell is no altermagnet. For each of the 3 distinct ways to double the cell, the one that is most like this order was also run, with no atom moved from this order's own relaxed structure. The lowest of those, which alternates across the (100) planes, lies within 1 meV per Mn of it, which is too close to rank. The energy that is given for the best other order counts the lowest of the doubled cells too.", "The splittings leave out spin–orbit coupling, and are between each band and the same band of the other spin at its k-point. A mean splitting is over a mesh of 251 k-points that is skewed to keep off the planes where symmetry allows no splitting. The largest splitting found in the top 1 eV of the filled states is 0.38 eV, between −0.43 and −0.05 eV from the valence top, at L. Bands are paired in order of energy, which understates a splitting where they cross."]}, "run_times": {"this_property": ["r²SCAN+U single point with band energies (22 atoms, 5×5×5 k-mesh, bands at 125 k-points, spin-polarised): 46 s on 16 vCPUs (AMD EPYC).", "r²SCAN+U single point, 4 runs (spin-polarised): from 14 s (22 atoms, 4×4×4 k-mesh) to 31 s (44 atoms, 32 k-points) on 16 vCPUs (AMD EPYC), summing to 88 s.", "Together these used 36 vCPU-minutes."]}}